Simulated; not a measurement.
{"formula": "TmCu2Ge2", "space_group": "I4/mmm", "property": "plasma frequency and Fermi velocity", "method": {"name": "r²SCAN", "program": "Our DFT code and BoltzTraP2 26.3.1", "known_error": "In our tests on 28 metals, its plasma frequencies missed the measured ones by 13% in the median and were mostly too high, most of all in the magnets Fe and FeSn, at 1.7 and 2.6 times the measured."}, "notes": ["BoltzTraP2 interpolated the bands from 264 irreducible k-points. The sums over the Fermi surface are at 300 K, without spin–orbit coupling. The plasma frequency is Drude's, unscreened. All electrons are taken to have one mean free path λ, which isn't calculated. Correlations that make electrons heavier are left out.", "The remaining notes are on the crystal's structure and ground state.", "Tm is calculated as trivalent, with its 4f electrons held in the core, so their moment and levels are left out. Its PAW file is pslibrary's, regenerated with an added f projector that was set by agreement with VASP."], "caution": "The crystal's structure or ground state is in some doubt; see the notes after the results.", "structure": {"cell": {"a": 3.984, "c": 10.262}, "sites": [["Tm", "2a", 0, 0, 0], ["Cu", "4d", 0, 0.5, 0.25], ["Ge", "4e", 0, 0, 0.382]], "relaxed_in": "r²SCAN", "starting_structure": "a calculated one from the Materials Project"}, "values": {"plasma_frequency_eV": 4.73, "rms_fermi_velocity_1e5_m_per_s": 8.47, "resistivity_times_mean_free_path_1e-16_ohm_m2": 19.4, "lowest_plasma_frequency_eV": 4.25, "highest_plasma_frequency_eV": 4.96, "resistivity_times_mean_free_path_along_best_axis_1e-16_ohm_m2": 18.9, "resistivity_times_mean_free_path_along_worst_axis_1e-16_ohm_m2": 20.4}, "ground_state": {"method": "r²SCAN", "program": "our DFT code", "energy_above_hull_meV_per_atom": 0, "magnetic_order_without_4f_moments": "none"}, "notes_on_the_results": {"notes": ["The plasma frequency is 4.96 eV in the ab plane and 4.25 along c, with a root mean square of 4.73. On their own k-mesh, these sums have 0.19 states per eV and atom at the Fermi level.", "The resistivity times λ is 18.9 × 10⁻¹⁶ Ω m² in the ab plane and 20.4 along c, with a harmonic mean of 19.4.", "The remaining notes are on the crystal's structure and ground state.", "Learned potentials relaxed some other structures of this formula and put them higher, and DFT didn't calculate them, so one may still be lower."]}, "run_times": {"this_property": ["Our DFT code, r²SCAN single point with band energies, 3 runs (5 atoms, 576 k-points): from 11 s (bands at 264 k-points) to 13 s (bands at 320 k-points) on 4 vCPUs (AMD EPYC), summing to 37 s.", "BoltzTraP2, band interpolation and Boltzmann transport, 2 runs (5 atoms, 2 bands): 7 s (89 irreducible k-points) and 8 s (264 irreducible k-points) on 4 vCPUs (AMD EPYC).", "Together these used 3.5 vCPU-minutes."]}}